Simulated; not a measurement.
{"formula": "Co2ClF3", "space_group": "C2/m", "property": "band gap", "method": {"name": "HSE06, without phonons or spin–orbit coupling", "program": "dft", "known_error": "In our tests on 44 magnetic insulators of 3d metals, HSE06 missed the measured gap, mostly an edge of absorption, by 0.7 eV on average, and was usually too wide."}, "notes": ["HSE06's band edges were sought on its k-mesh, at points where the ground state's bands lie at or near their edges, and where its own levels pointed to a narrower gap. So a place that symmetry doesn't fix is usually taken from those bands, and is only rough.", "Excitations within a partly filled d shell can absorb light far below this gap.", "Coordinates of k are in the reciprocal axes of the conventional cell.", "The remaining notes are on the crystal's structure and ground state.", "r²SCAN+U+rVV10 can choose the wrong magnetic order, or give one to a crystal that really has none."], "values": {"band_gap_eV": 4.74, "gap_type": "indirect, but nearly direct", "valence_top_at": "zone-boundary point k = (1, 0, −0.5)", "conduction_bottom_at": "near k = (0, 0.51, 0)", "least_direct_gap_eV": 4.77, "least_direct_gap_at": "Γ", "sizes_of_the_largest_moments_within_atomic_spheres_μB": {"Co": 2.64}}, "structure": {"cell": {"a": 11.458, "b": 3.267, "c": 11.004, "beta": 115.79}, "sites": [["Co", "4i", 0.2327, 0, 0.3693], ["Co", "4i", 0.2655, 0, 0.8837], ["Cl", "4i", 0.4129, 0, 0.781], ["F", "4i", 0.1588, 0, 0.9907], ["F", "4i", 0.1697, 0, 0.518], ["F", "4i", 0.3189, 0, 0.2421]], "relaxed_in": "r²SCAN+U+rVV10 (U = 2.3 eV on Co)", "starting_structure": "a calculated one from the Alexandria database"}, "ground_state": {"method": "r²SCAN+U+rVV10", "program": "dft", "energy_above_hull_meV_per_atom": 90, "band_gap_eV": 3.57, "magnetic_order": "antiferromagnetic"}, "run_times": {"this_property": ["HSE06 single point with band energies (12 atoms, 36 k-points, bands at 6 k-points, spin-polarised): 29 s on 16 vCPUs (AMD EPYC)."]}}